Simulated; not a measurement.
{"formula": "BaMnWO6", "space_group": "P312", "property": "band gap and magnetic moments under pressure", "method": {"name": "r²SCAN+U (U = 1.7 eV on Mn and 3 eV on W), from cells of slightly less and more volume with the shape and atoms relaxed, at 0 K", "program": "dft", "known_error": "In our tests of r²SCAN on nine mostly stiff crystals without moments, the gap's dE/d ln V was on average 1.0 eV from the measured one and its dE/dP 7 meV per GPa, though a soft crystal's error per GPa can be many times that, and those tests say nothing of a magnet's slopes."}, "notes": ["The slopes leave out spin–orbit coupling, which can change them.", "The remaining notes are on the crystal's structure and ground state.", "In our tests on oxides, the gap in r²SCAN with a U missed measured ones by 0.5 eV on average, and was about as often too wide as too narrow.", "r²SCAN+U can choose the wrong magnetic order, or give one to a crystal that really has none."], "caution": "The crystal's structure or ground state is in some doubt; see the notes after the results.", "structure": {"cell": {"a": 5.122, "c": 5.737}, "sites": [["Ba", "1a", 0, 0, 0], ["Mn", "1d", "1/3", "2/3", 0.5], ["W", "1f", "2/3", "1/3", 0.5], ["O", "6l", 0.002, 0.3932, 0.6879]], "relaxed_in": "r²SCAN+U (U = 1.7 eV on Mn and 3 eV on W)", "starting_structure": "a calculated one from the Alexandria database"}, "values": {"gap_slope_with_pressure_meV_per_GPa": 18.2, "gap_slope_with_log_volume_eV": -1.74, "least_direct_gap_slope_with_log_volume_eV": -1.96, "log_moment_slope_with_log_volume": 0.32, "hydrostatic_bulk_modulus_GPa": 95.6}, "ground_state": {"method": "r²SCAN+U", "program": "dft", "energy_above_hull_meV_per_atom": 32, "band_gap_eV": 2.51, "band_gap_with_spin_orbit_eV": 2.53, "magnetic_order": "ferromagnetic", "kind_of_order_is_decided_in_this_method": false}, "notes_on_the_results": {"notes": ["With 2% less and more volume (steps of 0.02 in ln V), and the shape and atoms relaxed, in the same magnetic order, the pressure changes by +1.99 and −1.83 GPa, which is a bulk modulus of 95.6 GPa. Each 1% of volume changes a by 0.19% and c by 0.62%.", "The r²SCAN+U gap changes by +33 meV when squeezed and by −37 meV when stretched, so dE/d ln V is −1.74 eV and dE/dP is 18.2 meV per GPa.", "The least direct gap changes by +38 meV when squeezed and by −41 meV when stretched, so its dE/d ln V is −1.96 eV and its dE/dP is 20.5 meV per GPa.", "The integral of the spin density's size, which is 0.39 μB per atom, changes by −0.61% when squeezed and by +0.65% when stretched, so d ln m/d ln V is 0.32. The net moment doesn't change.", "The remaining notes are on the crystal's structure and ground state.", "The magnetic order is undecided, since the lowest states are too close to rank with confidence.", "The gap depends on the order: in r²SCAN+U and on the same k-points, another state, with opposed spins and no net moment, has a gap that is 0.10 eV wider."]}, "run_times": {"this_property": ["r²SCAN+U relaxation in a fixed cell, 5 runs (9 atoms, 448 k-points, spin-polarised): from 11 s to 22 s (both of those: 4 steps) on 16 vCPUs (AMD EPYC), summing to 82 s.", "r²SCAN+U single point with band energies, 3 runs (9 atoms, 448 k-points, bands at 44 k-points, spin-polarised): 12 to 14 s each on 16 vCPUs (AMD EPYC), summing to 40 s.", "Together these used 33 vCPU-minutes."]}}